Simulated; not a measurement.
{"formula": "Ni2TaGa", "space_group": "Fm-3m", "property": "plasma frequency and Fermi velocity", "method": {"name": "r²SCAN", "program": "The DFT code and BoltzTraP2 26.3.1", "known_error": "In our tests on 28 metals, its plasma frequencies missed the measured ones by 13% in the median and were mostly too high, most of all in the magnets Fe and FeSn, at 1.7 and 2.6 times the measured."}, "notes": ["BoltzTraP2 interpolated the bands from 145 irreducible k-points. The sums over the Fermi surface are at 300 K, without spin–orbit coupling. The plasma frequency is Drude's, unscreened. All electrons are taken to have one mean free path λ, which isn't calculated. Correlations that make electrons heavier are left out.", "The remaining notes are on the crystal's structure and ground state.", "A real form can lie above another if it is made at high pressure or temperature. DFT can also misrank two forms, as r²SCAN puts rutile above anatase, and hcp Co above bcc."], "values": {"plasma_frequency_eV": 4.18, "rms_fermi_velocity_1e5_m_per_s": 4.3, "resistivity_times_mean_free_path_1e-16_ohm_m2": 12.3}, "structure": {"cell": {"a": 5.922}, "sites": [["Ni", "8c", 0.25, 0.25, 0.25], ["Ta", "4a", 0, 0, 0], ["Ga", "4b", 0.5, 0.5, 0.5]], "relaxed_in": "r²SCAN", "starting_structure": "a measured one from the Crystallography Open Database"}, "ground_state": {"method": "r²SCAN", "program": "dft", "energy_above_hull_meV_per_atom": 37, "magnetic_order": "none"}, "notes_on_the_results": {"notes": ["The remaining notes are on the crystal's structure and ground state.", "The crystal lies 37 meV per atom above another structure of this formula, one from Alexandria in space group P6_3/mmc."]}, "run_times": {"this_property": ["r²SCAN single point with band energies, 3 runs (4 atoms, 1,024 k-points): from 3 s (bands at 56 k-points) to 14 s (bands at 320 k-points) on 4 vCPUs, summing to 21 s.", "BoltzTraP2, band interpolation and Boltzmann transport, 2 runs (4 atoms, 3 bands): 6 s (56 irreducible k-points) and 7 s (145 irreducible k-points) on 4 vCPUs (AMD EPYC).", "Together these used 2.3 vCPU-minutes."]}}